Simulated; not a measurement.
{"formula": "C30H24N6", "space_group": "P-1", "property": "Bader charges", "method": {"name": "r²SCAN+rVV10, with Bader's analysis of the density", "program": "our DFT code", "known_error": "In our tests on over 100 crystals, our DFT code's and VASP's mean charges of an element differed by 0.01 e in the median, and by about 0.3 e at most, in perchlorates, where our DFT code's match a calculation with all the electrons."}, "notes": ["Sites are numbered by element in the order of the structure's list, and are given only where an element's atoms differ by 0.05 e or more.", "A Bader charge is not an oxidation state: in a salt it's usually smaller, and in an alloy it also counts how the atoms share the space.", "Our own script averages the atoms' charges, and gives any maximum of the density on a bond between two like atoms of a non-metal or metalloid to those atoms."], "caution": "The crystal's structure or ground state is in some doubt; see the notes after the results.", "values": {"mean_charges_e": {"C": 0.2, "H": 0.06, "N": -1.26}, "charges_of_unlike_sites_e": {"C1": 0.93, "C2": -0.03, "C3": -0.02, "C4": 0.48, "C5": -0.09, "C6": 0.21, "C7": -0.14, "C8": 0.94, "C9": -0.05, "C10": -0.02, "C11": -0.03, "C12": 0.01, "C13": 0.03, "C14": 0.44, "C15": 0.37, "H1": 0.09, "H2": 0.07, "H3": 0.0, "H4": 0.02, "H5": 0.09, "H6": 0.08, "H7": 0.04, "H8": 0.09, "H9": 0.03, "H10": 0.12, "H11": 0.04, "H12": 0.09, "N1": -1.29, "N2": -1.27, "N3": -1.23}, "mean_basin_volumes_Å3": {"C": 10.2, "H": 6.3, "N": 18.8}}, "structure": {"cell": {"a": 4.908, "b": 10.481, "c": 12.259, "alpha": 81.29, "beta": 83.15, "gamma": 84}, "sites": [["C", "2i", 0.022, 0.3466, 0.1578], ["C", "2i", 0.037, 0.7524, 0.1258], ["C", "2i", 0.0507, 0.675, 0.322], ["C", "2i", 0.0794, 0.2427, 0.7633], ["C", "2i", 0.0849, 0.0307, 0.5247], ["C", "2i", 0.2029, 0.5852, 0.7861], ["C", "2i", 0.2393, 0.0856, 0.5684], ["C", "2i", 0.2388, 0.6193, 0.6695], ["C", "2i", 0.2669, 0.6707, 0.103], ["C", "2i", 0.2479, 0.9457, 0.8486], ["C", "2i", 0.2791, 0.5929, 0.2979], ["C", "2i", 0.3667, 0.4921, 0.8465], ["C", "2i", 0.3967, 0.5878, 0.1874], ["C", "2i", 0.4126, 0.1538, 0.624], ["C", "2i", 0.4166, 0.0624, 0.8233], ["H", "2i", 0.0238, 0.3228, 0.5917], ["H", "2i", 0.0545, 0.1879, 0.9425], ["H", "2i", 0.0381, 0.9724, 0.8836], ["H", "2i", 0.2358, 0.9037, 0.7733], ["H", "2i", 0.3036, 0.4779, 0.9352], ["H", "2i", 0.3558, 0.6707, 0.0176], ["H", "2i", 0.3452, 0.8713, 0.9074], ["H", "2i", 0.3698, 0.5335, 0.3668], ["H", "2i", 0.431, 0.1052, 0.8981], ["H", "2i", 0.4395, 0.2503, 0.578], ["H", "2i", 0.3725, 0.9669, 0.2085], ["H", "2i", 0.3803, 0.8958, 0.3768], ["N", "2i", 0.2046, 0.2903, 0.1112], ["N", "2i", 0.265, 0.6469, 0.5739], ["N", "2i", 0.3081, 0.163, 0.7395]], "relaxed_in": "r²SCAN+rVV10", "starting_structure": "a measured one from the Crystallography Open Database"}, "ground_state": {"method": "r²SCAN+rVV10", "program": "our DFT code", "energy_above_hull_meV_per_atom": 307, "magnetic_order": "none"}, "notes_on_the_results": {"notes": ["The basins leave out 7% of the cell, where the density is under 0.001 electrons per bohr³.", "The remaining notes are on the crystal's structure and ground state.", "Its volume ends 6% smaller than in the measured structure from which it began. The calculation leaves out thermal and zero-point expansion.", "In our tests on crystals of molecules, so narrow a gap in r²SCAN+rVV10 was typically 25 to 40% narrower than HSE06's, which may itself be too narrow."]}, "run_times": {"this_property": ["Our DFT code, r²SCAN+rVV10 single point with Bader charges (60 atoms, 72 k-points): 97 s on 16 vCPUs (Intel Xeon)."]}}